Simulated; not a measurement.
{"formula": "CaAg2AlS4", "space_group": "I-42m", "property": "relaxed structure and formation energy", "method": {"name": "r²SCAN", "program": "dft", "known_error": "On compounds other than oxides and halides in our tests, it missed measured formation enthalpies by 0.06 eV per atom and volumes by 1.6% on average. Its competing phases and elements may have used any of our builds. Put on one zero, their energies agreed within 0.13 meV per atom in nine of ten, but about one magnetic run in fifty ended in another state."}, "notes": ["A learned potential took the relaxation's first steps, and DFT finished it. No distortion of lower symmetry was looked for, except any that an order of spins or orbitals brings, so the crystal may be unstable against one.", "The hull is built from a list of measured and predicted phases of these elements, in the same method. Most of those were relaxed by a learned potential and then loosely by DFT, which in a few left the potential's cell as it was.", "In our tests the cohesive energies of 22 transition metals missed by 0.4 eV per atom on average, and a compound carries its elements' errors in proportion.", "The states at the Fermi level are averaged over about 0.1 eV.", "The formation energy is relative to fcc Ag, fcc Ca, fcc Al and orthorhombic S₈.", "Our list of phases has no other structure of this formula, so none was compared."], "structure": {"cell": {"a": 6.838, "c": 7.127}, "sites": [["Ag", "4d", 0, 0.5, 0.25], ["Ca", "2a", 0, 0, 0], ["Al", "2b", 0, 0, 0.5], ["S", "8i", 0.1896, 0.1896, 0.3146]], "relaxed_in": "r²SCAN", "before_relaxation": {"source": "a calculated one from the Alexandria database", "space_group": "I-42m", "cell": {"a": 6.896, "c": 7.155}, "sites": [["Ag", "4d", 0, 0.5, 0.25], ["Ca", "2a", 0, 0, 0], ["Al", "2b", 0, 0, 0.5], ["S", "8i", 0.188, 0.188, 0.3115]]}}, "values": {"formation_energy_eV_per_atom": -1.027, "energy_above_hull_meV_per_atom": 70, "cohesive_energy_eV_per_atom": 3.93, "band_gap_eV": 0.0, "states_at_fermi_level_per_eV_per_atom": 0.39, "unenhanced_sommerfeld_coefficient_mJ_per_K2_per_mol_of_atoms": 0.92, "density_g_per_cm3": 4.1, "volume_Å3_per_atom": 20.83, "magnetic_order": "none", "dimensions_of_bonding": 3, "is_polar": false, "nearest_neighbours_Å": {"Al–S": 2.26, "Ag–S": 2.53, "Ca–S": 2.9}, "neighbours": {"Ag": "4 S at 2.53 Å [AgS₄, with angles of 92 and 159°]", "Ca": "8 S (4 at 2.90 and 4 at 3.28 Å) [CaS₈ triangular dodecahedron]", "Al": "4 S at 2.26 Å [AlS₄ tetrahedron]", "S": "1 Al at 2.26 Å, 2 Ag at 2.53 Å and 2 Ca at 2.90 and 3.28 Å"}, "shortest_distances_of_other_pairs_Å": {"Ag–Ag": 3.56, "Ca–Al": 3.56, "Ag–Ca": 3.86, "Ag–Al": 3.86}, "lowest_mixture_of_other_formulas": [{"formula": "AgAlS2", "space_group": "I-42d", "share_of_atoms": 0.5, "formation_energy_eV_per_atom": -0.913, "structure_is_from": "the Materials Project"}, {"formula": "CaS", "space_group": "Fm-3m", "share_of_atoms": 0.25, "formation_energy_eV_per_atom": -2.461, "structure_is_from": "the Materials Project"}, {"formula": "AgS2", "space_group": "Pa-3", "share_of_atoms": 0.125, "formation_energy_eV_per_atom": -0.08, "structure_is_by_analogy": true}, {"formula": "Ag2S", "space_group": "Cmcm", "share_of_atoms": 0.125, "formation_energy_eV_per_atom": -0.125, "structure_is_from": "the Materials Project"}], "energy_above_that_mixture_meV_per_atom": 70}, "notes_on_the_results": {"notes": ["Through its 4 S, Ag shares edges with 4 Ca, and corners with 4 Ag (Ag–S–Ag 146°) and 4 Al. Through its 8 S, Ca shares edges with 8 Ag and 2 Al, and corners with 8 Ca and 4 Al. Through its 4 S, Al shares edges with 2 Ca, and corners with 8 Ag and 4 Ca.", "No lower state came from starting with parallel spins."]}, "run_times": {"relaxation_and_ground_state": ["The learned potential PET-MAD, first guess at the structure, which DFT may not use (8 atoms): 15 s on 4 vCPUs (AMD EPYC).", "r²SCAN single point, 5 runs (8 atoms): from 8 s (192 k-points, light settings) to 15 s (192 k-points, spin-polarised, light settings) on 4 vCPUs (AMD EPYC), summing to 57 s.", "r²SCAN relaxation (8 atoms, 6×6×6 k-mesh, 5 steps): 18 s on 4 vCPUs (AMD EPYC).", "r²SCAN single point with band energies (8 atoms, 256 k-points, bands at 145 k-points): 22 s on 4 vCPUs (AMD EPYC).", "Together these used 7.5 vCPU-minutes."]}}